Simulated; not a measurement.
{"formula": "CsKNaSb", "space_group": "P-3m1", "property": "effective masses", "method": {"name": "r²SCAN+rVV10 without spin–orbit coupling or phonons, as the bare bands' conductivity masses, averaged over each edge's carriers at 300 K", "program": "The DFT code and BoltzTraP2 26.3.1", "known_error": "In our tests against HSE06 with spin–orbit coupling, r²SCAN's mean masses were 8% off for the electrons of 12 semiconductors and 13% off for the holes of nine, which were mostly too light."}, "notes": ["A carrier's mass is the harmonic mean over directions.", "The distance to the next band is the least at one k-point, among the states within 0.1 eV of the edge.", "Spin–orbit coupling on its heavy atoms can change the masses markedly.", "Spin–orbit coupling splits a degenerate valence top, and can make the holes' density-of-states mass lighter.", "The remaining notes are on the crystal's structure and ground state.", "Without spin–orbit coupling, a narrow gap in r²SCAN+rVV10 of a compound of Sb, Te, Hg or Tl can be too wide as well as too narrow.", "With spin–orbit coupling a gap in r²SCAN+rVV10 is usually too narrow, so it needn't be nearer the real one than the gap without."], "values": {"electron_mass_mₑ": 0.19, "electron_masses_by_direction_mₑ": {"in the ab plane": 0.18, "along c": 0.24}, "electron_density_of_states_mass_mₑ": 0.19, "effective_density_of_conduction_states_at_300_K_per_cm3": 2e+18, "conduction_bottom_at": "Γ", "distance_to_the_next_conduction_band_eV": 1.69, "hole_mass_mₑ": 2.6, "hole_masses_by_direction_mₑ": {"in the ab plane": 2.1, "along c": 4.6}, "hole_density_of_states_mass_mₑ": 4.2, "effective_density_of_valence_states_at_300_K_per_cm3": 2.1e+20, "valence_top_at": "Γ", "distance_to_the_next_valence_band_eV": 0.0}, "structure": {"cell": {"a": 5.665, "c": 11.687}, "sites": [["Cs", "2d", "1/3", "2/3", 0.0915], ["K", "2d", "1/3", "2/3", 0.4187], ["Na", "2c", 0, 0, 0.279], ["Sb", "2d", "1/3", "2/3", 0.7304]], "relaxed_in": "r²SCAN+rVV10", "starting_structure": "a calculated one from the Open Quantum Materials Database"}, "ground_state": {"method": "r²SCAN+rVV10", "program": "dft", "energy_above_hull_meV_per_atom": 11, "magnetic_order": "none"}, "notes_on_the_results": {"notes": ["Two bands meet at the valence top, to within 5 meV."]}, "run_times": {"this_property": ["r²SCAN+rVV10 single point with band energies, 2 runs (8 atoms, 72 k-points): 13 s (bands at 31 k-points) and 15 s (bands at 44 k-points) on 4 vCPUs (AMD EPYC).", "r²SCAN+rVV10 single point with band energies, 4 runs (8 atoms, 72 k-points): from 9 s (bands at 188 k-points) to 12 s (bands at 320 k-points) on 16 vCPUs (AMD EPYC), summing to 41 s.", "BoltzTraP2, band interpolation and Boltzmann transport (8 atoms, 6 bands, 401 irreducible k-points): 15 s on 4 vCPUs (Intel Xeon).", "Together these used 14 vCPU-minutes."]}}